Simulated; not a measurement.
{"formula": "SrSeO4", "space_group": "P2_1/c", "property": "relaxed structure and ground state", "method": {"name": "PBE0", "program": "dft", "in_general": "The crystal is relaxed with density functional theory in a plane-wave PAW code, using PBE0, a hybrid functional with a quarter of exact exchange, with spin. DFT starts from a learned potential's guess (PET-MAD or PET-OMat) where that lies near the starting structure, and from the starting structure too where the guess goes far. A few collinear magnetic orders are tried wherever a moment survives, and the relaxation keeps the starting symmetry unless such an order lowers it. All this is at 0 K, for perfectly ordered crystals, without zero-point energy, spin–orbit coupling, a Hubbard U or long-range dispersion forces. Here r²SCAN relaxes each crystal first and searches its magnetic orders. PBE0 then relaxes it again on a coarser k-mesh, and its energy is corrected to the usual mesh by the change that r²SCAN shows between the two. In HSE06, where we tested it, that leaves an error of about 2 meV per atom in an insulator, and up to 20 in a metal. Where both functionals give a crystal no moments and a gap of over 0.15 eV, and r²SCAN shows that the coarser mesh displaces its structure, that is corrected in the same way."}, "values": {"volume_Å3_per_atom": 14.76, "density_g_per_cm3": 4.32, "formation_energy_eV_per_atom": -1.75, "band_gap_eV": 6.83, "least_direct_gap_eV": 6.83, "magnetic_order": "none"}, "structure": {"cell": {"a": 6.907, "b": 7.385, "c": 8.669, "beta": 126.74}, "sites": [["Sr", "4e", 0.1848, 0.1552, 0.2815], ["Se", "4e", 0.306, 0.6633, 0.1931], ["O", "4e", 0.1182, 0.6645, 0.614], ["O", "4e", 0.1879, 0.5055, 0.2454], ["O", "4e", 0.3302, 0.6058, 0.023], ["O", "4e", 0.4178, 0.2134, 0.1256]], "relaxed_in": "PBE0", "starting_structure": "a measured one from the Crystallography Open Database", "before_relaxation": {"space_group": "P2_1/c", "cell": {"a": 6.874, "b": 7.34, "c": 8.656, "beta": 127.08}, "sites": [["Sr", "4e", 0.1779, 0.1577, 0.2792], ["Se", "4e", 0.3078, 0.6651, 0.1936], ["O", "4e", 0.1158, 0.6625, 0.6154], ["O", "4e", 0.1932, 0.5052, 0.2484], ["O", "4e", 0.3257, 0.6094, 0.0192], ["O", "4e", 0.412, 0.2167, 0.1248]]}}, "measured": ["Measured at an unlisted temperature: a = 6.874 Å, b = 7.340 Å, c = 8.656 Å and β = 127.08° (Effenberger and Pertlik, Zeitschrift für Kristallographie, 1986; COD 9014342). The relaxed volume is 1.7% larger. In the measured cell, the relaxed fractional coordinates put every atom within 0.05 Å of its measured place."], "notes_on_the_results": {"notes": ["Relaxed SrSeO₄: space group P2_1/c, 24 atoms in the primitive cell, 14.76 Å³ per atom, 4.32 g/cm³", "Neighbours: Sr has 9 O at 2.57 to 3.04 Å [1 more O at 3.39 Å]. Se has 4 O (2 at 1.63, 1 at 1.64 and 1 at 1.65 Å) [SeO₄ tetrahedron, angles 104 to 114°]. O1 has 1 Se at 1.65 Å and 3 Sr (1 at 2.66, 1 at 2.75 and 1 at 3.04 Å). O2 has 1 Se at 1.63 Å and 2 Sr at 2.61 and 2.68 Å. O3 has 1 Se at 1.64 Å and 2 Sr at 2.57 and 2.73 Å. O4 has 1 Se at 1.63 Å and 2 Sr at 2.59 and 2.68 Å. The shortest Sr–Se distance is 3.39 Å.", "Formation energy: −1.750 eV per atom, from fcc Sr (space group Fm-3m), trigonal Se (space group P3_121) and O₂ molecules.", "Magnetism: no moments.", "r²SCAN had relaxed the crystal to 14.57 Å³ per atom.", "Band gap (PBE0): 6.83 eV, direct, at Γ. The valence bands are as high at the zone-boundary point k = (0.5, 0, 0), to within 0.01 eV. On this structure r²SCAN's gap is 4.78 eV, and direct. Here k is in the reciprocal axes of the conventional cell."]}, "run_times": {"this_calculation": ["The learned potential PET-MAD, first guess at the structure, which DFT may not use (24 atoms): 9 s on 4 vCPUs (Intel Xeon).", "r²SCAN single point, 3 runs (24 atoms): from 9 s (120 k-points) to 11 s (36 k-points, spin-polarised) on 16 vCPUs (AMD EPYC), summing to 29 s.", "r²SCAN single point (24 atoms, 12 k-points): 7 s on 4 vCPUs (AMD EPYC).", "r²SCAN relaxation (24 atoms, 36 k-points, 4 steps): 7 s on 16 vCPUs (AMD EPYC).", "PBE0 relaxation (24 atoms, 12 k-points, 6 steps): 33 s on 16 vCPUs (AMD EPYC).", "r²SCAN single point with band energies, 2 runs (24 atoms, 30 k-points): 14 s (bands at 88 k-points) and 26 s (bands at 32 k-points) on 16 vCPUs (AMD EPYC).", "PBE0 single point with band energies (24 atoms, 20 k-points, bands at 3 k-points): 23 s on 16 vCPUs (AMD EPYC).", "Together these used 36 vCPU-minutes."]}}